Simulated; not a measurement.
{"property": "XPS core-level shifts at a defect", "host": "hexagonal La₂O₃", "formula": "La2O3", "space_group": "P-3m1", "defect": "Zr on a site of La next to an interstitial O", "symbol": "Zr_La–O_i(-1)", "charge": -1, "series": ["Core-level shifts of Zr in hexagonal La₂O₃", "Core-level shifts of the host's atoms around a guest on a site of La next to an interstitial O in hexagonal La₂O₃"], "method": "Every value is calculated by DFT, and not measured, in the plane-wave PAW program VASP 6.6.1. The cell has 120 sites, on a lattice from r²SCAN in our DFT code, with one mean-value k-point, a cutoff of 410 eV and the PAW files La, O and Zr_sv. The start is the lowest state of this charge in an earlier search of many sites, shapes and spins, in r²SCAN and HSE06. Its relaxation is in the meta-GGA r²SCAN, as a closed shell. That state's bonds, charges and core levels are used to choose at most three atoms, within 5.5 Å of the defect. On that structure, r²SCAN, the screened hybrid HSE06 and the GGA PBEsol give each one's binding energy as the difference of two total energies (ΔSCF), without and with a whole core hole. Its electron leaves the cell, the valence electrons relax, and the atoms and the other core electrons are held. The hole has no spin, and there is no spin–orbit coupling. Such an energy holds a constant of the PAW file, so only its shift is given, from a reference in the same supercell. Our own code aligns each cell with the perfect one by its far atoms' core levels, and takes out the potential of a charged defect's images, as Kumagai and Oba's point charges (Phys. Rev. B 89, 195205) in the crystal's calculated static permittivity. Bader charges are from critic2, with the smooth valence density summed in the whole density's basins, so they can differ from all-electron ones. The warm-ups start from neutral atoms' density, which in a charged cell draws a harmless warning from VASP's mixer (BRMIX).", "definitions": "A positive shift is to a higher binding energy. It's that between two peaks of one sample, with one Fermi level, in the limit of few defects. A defect that moves the Fermi level also moves all the peaks together, which isn't counted. A charged defect's own potential is counted, with no screening by free carriers or by a nearby defect of the other sign. The initial-state part is from the Kohn–Sham core level in the ground state, and the screening part is the rest, which is negative where the electrons screen the hole better than at the reference. The final state is the one that an SCF with a closed shell reached, and there are no satellites, widths or intensities. Few atoms lie beside a dilute defect, so a shift doesn't show that its peak could be seen. A small v is a vacancy.", "lab_check": "This method missed its lab check, whose mark was a mean miss of 25%. On 36 shifts of a host's atom with one or two known bonds changed, r²SCAN's mean miss was 0.63 eV, or 56% of the measured shifts' mean size (59% in HSE06 and 52% in PBEsol). Of the 34 that were measured at 0.3 eV or more, it gave 33 the right sign and 1 almost no shift, but it gave the smaller shift of Si–H in silicon the wrong sign. All are lines of O, C, Si, Ge or As, so no metal's line was checked, and none was measured at a lone defect in a bulk crystal. They are of the same bond at a surface, at an interface or in a film, where its strain, screening and charge differ. Our shift was too large in 13 of the 14 where our defect was charged (mostly O–H), and too small in 15 of the 22 where it was neutral. On 6 shifts between two forms of a guest, mostly in heavily doped or implanted samples, r²SCAN's mean miss was 2.55 eV (89%), with every sign right. Most of that miss is from two shifts in SiO₂ between forms of opposite charge, which it made about 2.5 times too large.", "known_error": "In our tests in r²SCAN, a cell about twice as large moved 35 shifts at 16 charged defects by a mean 0.02 eV (1.5% of their mean size) and at most 0.08, and 12 shifts at 6 neutral ones by a mean 0.04 eV (6%) and at most 0.15, at a deep defect in silicon. A cutoff of 600 eV with harder PAW files for the light elements moved 20 shifts by a mean 0.01 eV (0.7%). Like atoms' core levels in the perfect cells differ by up to 0.04 eV, and mostly by under 0.01, so a shift of under 0.1 eV means little. Searching 61 defects again, with three times the random moves, found a lower state at 7 of their 183 stable charges (4%).", "lines": [{"line": "Zr 3d", "atom": "Zr1", "which": "the defect's own Zr", "neighbours_in_r²SCAN": "5 O at 1.94 to 2.24 Å", "Bader_charge_in_r²SCAN_e": 2.53, "against": "the line of Zr_La(+1) in the same crystal", "shift_eV": {"r²SCAN": -0.84, "HSE06": -0.87, "PBEsol": -0.79}, "agreement_between_methods": "The three methods agree on the sign. They span 0.08 eV, or 10% of their mean size.", "parts_in_r²SCAN_eV": {"initial_state": -1.02, "screening": 0.18}, "alignment_and_images_included_in_r²SCAN_eV": -0.18, "reference_sites_in_r²SCAN": [{"neighbours": "6 O at 2.06 to 2.24 Å", "Bader_charge_e": 2.58}]}, {"line": "O 1s", "atom": "O2", "which": "part of the defect itself, on no site of O's own or sharing one", "neighbours_in_r²SCAN": "1 Zr at 1.94 Å, 1 O at 2.42 Å and 3 La at 2.53 Å", "Bader_charge_in_r²SCAN_e": -1.31, "against": "the mean line of O's sites in the perfect crystal", "shift_eV": {"r²SCAN": -0.42, "HSE06": -0.43, "PBEsol": -0.39}, "agreement_between_methods": "The three methods agree on the sign. They span 0.04 eV, or 10% of their mean size.", "parts_in_r²SCAN_eV": {"initial_state": -0.61, "screening": 0.19}, "alignment_and_images_included_in_r²SCAN_eV": -0.14, "reference_sites_in_r²SCAN": [{"share": 0.33, "neighbours": "6 La at 2.73 Å", "Bader_charge_e": -1.44, "shift_from_the_mean_eV": -0.26}, {"share": 0.67, "neighbours": "4 La at 2.37 to 2.45 Å", "Bader_charge_e": -1.36, "shift_from_the_mean_eV": 0.13}]}, {"line": "O 1s", "atom": "O5", "which": "of the O at and around the defect, the one with the largest positive initial-state shift, which is on or near a site of its own, 2.0 Å from the nearest part of the defect", "neighbours_in_r²SCAN": "1 Zr at 2.05 Å and 3 La at 2.49 to 2.57 Å", "Bader_charge_in_r²SCAN_e": -1.38, "against": "the line of O on the same kind of site in the perfect crystal", "shift_eV": {"r²SCAN": 0.35, "HSE06": 0.37, "PBEsol": 0.3}, "shift_from_the_mean_line_of_all_its_sites_eV": {"r²SCAN": 0.48, "HSE06": 0.5, "PBEsol": 0.43}, "agreement_between_methods": "The three methods agree on the sign. They span 0.07 eV, or 21% of their mean size.", "parts_in_r²SCAN_eV": {"initial_state": 0.3, "screening": 0.05}, "alignment_and_images_included_in_r²SCAN_eV": -0.13, "reference_sites_in_r²SCAN": [{"share": 0.33, "neighbours": "6 La at 2.73 Å", "Bader_charge_e": -1.44, "shift_from_the_mean_eV": -0.26}, {"is_this_atom's": true, "share": 0.67, "neighbours": "4 La at 2.37 to 2.45 Å", "Bader_charge_e": -1.36, "shift_from_the_mean_eV": 0.13}]}], "structure_in_r²SCAN": {"shape": "One Zr lies 0.30 Å from a 7-fold site of La, with 5 O at 1.94 to 2.24 Å. One O lies between the sites, with 1 Zr at 1.94 Å, 7 O at 2.42 to 3.03 Å and 3 La at 2.53 Å. Those two atoms are 1.94 Å apart.", "largest_force_eV_per_Å": 0.02, "nearest_and_most_shifted_atoms": {"columns": "atom, x, y and z (Å from the defect's middle), Bader charge (e), and initial-state shift (eV; La 3d, O 1s and Zr 3d) from its own site in the perfect crystal, or for one of the defect's own atoms from its reference", "rows": ["Zr1 0.000 -0.002 -0.971 +2.53 -1.02", "O2 0.000 0.002 0.971 -1.31 -0.61", "O3 1.752 1.007 -1.278 -1.37 +0.29", "O4 -1.752 1.008 -1.278 -1.37 +0.30", "O5 -0.001 -2.026 -1.282 -1.38 +0.30", "O6 0.000 -0.004 -3.208 -1.39 +0.00", "O7 0.000 0.014 3.386 -1.33 -0.48", "La8 -0.001 -2.142 2.312 +2.11 +0.21", "La9 1.864 1.074 2.312 +2.11 +0.20", "La10 -1.865 1.073 2.312 +2.11 +0.20", "O11 2.408 -1.396 0.804 -1.39 -0.41", "O12 -2.409 -1.396 0.803 -1.39 -0.41", "O13 -0.001 2.788 0.786 -1.39 -0.41", "La14 -1.973 1.121 -3.835 +2.08 -0.12", "La15 1.974 1.121 -3.835 +2.08 -0.12", "La16 0.000 -2.273 -3.842 +2.08 -0.09", "La17 0.000 0.008 5.612 +2.06 -0.44", "La18 -0.001 4.586 2.345 +2.08 -0.48", "La19 3.968 -2.296 2.361 +2.08 -0.46", "La20 -3.970 -2.297 2.360 +2.08 -0.46"]}, "references": {"Zr_La(+1)": "One Zr lies on a 7-fold site of La, with 6 O at 2.06 to 2.24 Å."}, "primitive_cell_Å": ["3.9352 0.0000 0.0000", "-1.9676 3.4080 0.0000", "0.0000 0.0000 6.1270"], "supercell_matrix": [[2, 4, 0], [2, -2, 0], [-1, -2, -2]], "nearest_image_Å": 13.6}, "run_times": ["r²SCAN relaxation in VASP, with core levels and a triplet's single point, 2 runs (120 to 121 atoms): 1,986 to 4,998 s each on 16 vCPUs (AMD EPYC).", "r²SCAN relaxation of the perfect cell in VASP, with core levels (120 atoms): 1,021 s on 16 vCPUs (AMD EPYC).", "r²SCAN single point in VASP, and its Bader charges in critic2, 3 runs (120 to 121 atoms): 481 to 2,693 s each on 16 vCPUs (AMD EPYC).", "r²SCAN single points without a core hole and with each, in VASP, from a semilocal warm-up, 3 runs (120 to 121 atoms): 2,306 to 3,709 s each on 16 vCPUs (AMD EPYC, Intel Xeon).", "HSE06 single point without a core hole, in VASP, from a semilocal warm-up, 3 runs (120 to 121 atoms): 1,283 to 2,029 s each on 16 vCPUs (AMD EPYC, Intel Xeon).", "HSE06 single point with a core hole, in VASP, from a semilocal warm-up, 6 runs (120 to 121 atoms): 1,027 to 2,341 s each on 16 vCPUs (AMD EPYC, Intel Xeon).", "PBEsol single points without a core hole and with each, in VASP, from a semilocal warm-up, 3 runs (120 to 121 atoms): 351 to 1,065 s each on 16 vCPUs (AMD EPYC).", "PBEsol single point without a core hole, in VASP, from a semilocal warm-up (120 atoms): 292 s on 16 vCPUs (AMD EPYC)."]}